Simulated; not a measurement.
{"formula": "Ta", "space_group": "Im-3m", "property": "relaxed structure and ground state", "method": {"name": "rev-vdW-DF2", "program": "VASP 6.6.1", "in_general": "The crystal is relaxed with density functional theory in VASP, a plane-wave PAW code, using rev-vdW-DF2, a nonlocal van der Waals functional, with spin. DFT starts from a learned potential's guess (PET-MAD or PET-OMat) where that lies near the starting structure, and from the starting structure too where the guess goes far. A few collinear magnetic orders are tried wherever a moment survives, and the relaxation keeps the starting symmetry unless such an order lowers it. All this is at 0 K, for perfectly ordered crystals, without zero-point energy, spin–orbit coupling or a Hubbard U. VASP gives the energies, forces and stresses, and our own optimiser moves the atoms and the cell, with the stress corrected for the finite cutoff."}, "structure": {"cell": {"a": 3.297}, "sites": [["Ta", "2a", 0, 0, 0]], "relaxed_in": "rev-vdW-DF2", "starting_structure": "a measured one from the Crystallography Open Database", "before_relaxation": {"space_group": "Im-3m", "cell": {"a": 3.303}, "sites": [["Ta", "2a", 0, 0, 0]]}}, "values": {"volume_Å3_per_atom": 17.92, "density_g_per_cm3": 16.77, "formation_energy_eV_per_atom": 0.0, "band_gap_eV": 0.0, "magnetic_order": "none"}, "measured": ["Measured at an unlisted temperature: a = 3.303 Å (Mueller, Scripta Metallurgica, 1977; COD 1541266). The relaxed volume is 0.5% smaller."], "notes_on_the_results": {"notes": ["Relaxed Ta: space group Im-3m, 1 atom in the primitive cell, 17.92 Å³ per atom, 16.77 g/cm³", "Neighbours: Ta has 14 Ta (8 at 2.86 and 6 at 3.30 Å).", "Formation energy: 0.000 eV per atom, from bcc Ta (space group Im-3m).", "Magnetism: no moments. No lower state came from starting with parallel or opposed spins.", "Band gap (rev-vdW-DF2): none, so it is a metal. The density of states at the Fermi level, averaged over about 0.1 eV, is 1.33 per eV per atom."]}, "run_times": {"this_calculation": ["VASP, rev-vdW-DF2 single point, 6 runs (light settings): from 8 s (1 atom, 13×13×13 k-mesh) to 34 s (2 atoms, 1,024 k-points, spin-polarised) on 16 vCPUs, summing to 93 s.", "The learned potential PET-OMat, finite-difference Hessian to precondition DFT's relaxation, 2 runs (1 atom): 10 to 12 s each on 4 vCPUs (AMD EPYC).", "VASP, rev-vdW-DF2 relaxation, 2 runs (1 atom, 3 steps): 33 s (14×14×14 k-mesh) and 36 s (19×19×19 k-mesh) on 16 vCPUs (AMD EPYC).", "VASP, rev-vdW-DF2 single point with band energies (1 atom, 14×14×14 k-mesh, bands at 198 k-points): 19 s on 16 vCPUs (AMD EPYC).", "Together these used 50 vCPU-minutes."]}}